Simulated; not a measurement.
{"formula": "Zr3ZnN", "space_group": "Pm-3m", "property": "plasma frequency and Fermi velocity", "method": {"name": "r²SCAN", "program": "The DFT code and BoltzTraP2 26.3.1", "known_error": "In our tests on 28 metals, its plasma frequencies missed the measured ones by 13% in the median and were mostly too high, most of all in the magnets Fe and FeSn, at 1.7 and 2.6 times the measured."}, "notes": ["BoltzTraP2 interpolated the bands from 110 irreducible k-points. The sums over the Fermi surface are at 300 K, without spin–orbit coupling. The plasma frequency is Drude's, unscreened. All electrons are taken to have one mean free path λ, which isn't calculated. Correlations that make electrons heavier are left out."], "structure": {"cell": {"a": 4.434}, "sites": [["Zr", "3c", 0, 0.5, 0.5], ["Zn", "1a", 0, 0, 0], ["N", "1b", 0.5, 0.5, 0.5]], "relaxed_in": "r²SCAN", "starting_structure": "a calculated one from the Alexandria database"}, "values": {"plasma_frequency_eV": 3.55, "rms_fermi_velocity_1e5_m_per_s": 4.38, "resistivity_times_mean_free_path_1e-16_ohm_m2": 17.3}, "ground_state": {"method": "r²SCAN", "program": "dft", "energy_above_hull_meV_per_atom": 108, "magnetic_order": "none"}, "notes_on_the_results": {"notes": ["On their own k-mesh, these sums have 0.44 states per eV and atom at the Fermi level.", "The remaining notes are on the crystal's structure and ground state.", "The crystal lies 108 meV per atom above another structure of this formula, one from the Materials Project in space group Cmcm."]}, "run_times": {"this_property": ["r²SCAN single point with band energies, 3 runs (5 atoms, 500 k-points): from 8 s (bands at 44 k-points) to 14 s (bands at 320 k-points) on 4 vCPUs (AMD EPYC), summing to 32 s.", "BoltzTraP2, band interpolation and Boltzmann transport, 2 runs (5 atoms, 4 bands): 3 s (110 irreducible k-points) and 4 s (44 irreducible k-points) on 4 vCPUs (AMD EPYC).", "Together these used 2.6 vCPU-minutes."]}}